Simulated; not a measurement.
{"formula": "BaZnO2", "space_group": "Cmcm", "property": "phonon spectrum", "method": {"name": "harmonic phonons by finite displacements in r²SCAN", "program": "The DFT code for the forces and phonopy 4.13 for the interpolation, with our own scripts for the force constants and sums", "known_error": "In our tests of r²SCAN on insulators without moments, the highest optical frequency at Γ, without any longitudinal shift, was typically 1.3% from the measured one (91 crystals) and the entropy at 298 K 1.2% (62), with nine in ten within about 6 and 4%, but one soft polar mode was 30% too low."}, "notes": ["The force constants are from frozen waves at 13 distinct wavevectors, on a superlattice that is at least 13 Å across.", "The LO–TO splitting is from Born charges and ε∞ found by perturbation theory with r²SCAN.", "The optical frequencies at Γ are without the shift of the longitudinal modes.", "The sums over the modes are given whether or not the crystal survives to each temperature, and leave out anharmonicity and thermal expansion.", "An instability between the calculated wavevectors could be missed, as could a weak one to a uniform strain.", "The Debye temperature is that of a Debye spectrum with the same mean frequency, and can lie far from the usual one, which rests on the sound waves.", "The dispersion's lines are in the reciprocal axes of the conventional cell, and run from Γ up to the wave that doubles the primitive cell. A point with * is interpolated, which is least sure for the lowest branches, and can make a real mode imaginary. At ζ = 0 the longitudinal modes have their shift for that direction.", "Wavevectors q are in the reciprocal axes of the conventional cell. After ≡ comes the shortest equivalent one.", "The remaining notes are on the crystal's structure and ground state.", "The gap in r²SCAN is typically 20 to 30% too narrow, by our tests."], "caution": "The crystal's structure or ground state is in some doubt; see the notes after the results.", "structure": {"cell": {"a": 3.478, "b": 11.986, "c": 5.945}, "sites": [["Ba", "4c", 0, 0.3728, 0.25], ["Zn", "4c", 0, 0.1073, 0.25], ["O", "4a", 0, 0, 0], ["O", "4c", 0, 0.691, 0.25]], "relaxed_in": "r²SCAN", "starting_structure": "a calculated one from the Alexandria database"}, "values": {"has_imaginary_modes": false, "highest_frequency_cm-1": 661, "optical_frequencies_at_gamma_cm-1": [83, 85, 86, 102, 114, 114, 160, 178, 191, 202, 216, 227, 234, 278, 285, 368, 395, 401, 406, 514, 645], "highest_longitudinal_frequency_at_gamma_cm-1": 661, "frequencies_at_zone_boundary_cm-1": {"q = (1, 0, 0) ≡ (0, 1, 0)": [35, 52, 78, 87, 108, 110, 115, 118, 128, 136, 157, 203, 204, 218, 222, 249, 251, 325, 393, 401, 438, 448, 514, 657], "q = (0, 0, 1/2)": [66, 66, 66, 66, 102, 102, 108, 108, 130, 130, 210, 210, 212, 212, 232, 232, 315, 315, 392, 392, 399, 399, 616, 616], "q = (1/2, 1/2, 1/2)": [68, 68, 87, 87, 140, 140, 156, 156, 172, 172, 210, 210, 223, 223, 260, 260, 300, 300, 357, 357, 469, 469, 593, 593], "q = (1/2, 1/2, 0)": [68, 78, 85, 86, 125, 135, 156, 174, 175, 177, 192, 209, 222, 223, 228, 270, 271, 310, 346, 375, 466, 503, 510, 630], "q = (1, 0, 1/2) ≡ (0, 1, 1/2)": [73, 73, 83, 83, 107, 107, 108, 108, 153, 153, 197, 197, 212, 212, 221, 221, 300, 300, 397, 397, 412, 412, 605, 605]}, "dispersion_cm-1": {"(ζ, 0, 0)": {"ζ = 0": [0, 0, 0, 83, 85, 86, 102, 114, 117, 160, 178, 191, 202, 227, 234, 278, 285, 297, 368, 401, 406, 514, 529, 645], "ζ = 1/4*": [54, 58, 81, 95, 118, 119, 124, 153, 162, 167, 181, 188, 224, 225, 230, 267, 296, 315, 360, 362, 440, 513, 525, 635], "ζ = 1/2": [68, 78, 81, 87, 131, 135, 157, 171, 173, 178, 191, 209, 223, 223, 229, 271, 273, 306, 347, 376, 463, 505, 510, 630], "ζ = 3/4*": [52, 83, 84, 96, 113, 118, 127, 149, 155, 160, 172, 204, 217, 223, 246, 254, 255, 313, 341, 408, 466, 467, 515, 642], "ζ = 1": [35, 52, 78, 87, 108, 110, 115, 118, 128, 136, 157, 203, 204, 218, 222, 249, 251, 325, 393, 401, 438, 448, 514, 657]}, "(0, ζ, 0)": {"ζ = 0": [0, 0, 0, 83, 85, 86, 102, 114, 114, 178, 183, 191, 202, 216, 227, 234, 278, 368, 395, 401, 405, 457, 514, 661], "ζ = 1/4*": [16, 19, 37, 83, 83, 91, 105, 113, 115, 173, 179, 195, 202, 217, 228, 232, 276, 359, 395, 401, 412, 456, 514, 661], "ζ = 1/2": [27, 36, 73, 81, 84, 98, 111, 112, 115, 165, 168, 201, 202, 219, 227, 232, 270, 344, 394, 401, 423, 454, 514, 659], "ζ = 3/4*": [33, 48, 79, 86, 104, 105, 110, 115, 117, 152, 159, 203, 204, 221, 221, 240, 261, 330, 393, 401, 433, 451, 514, 657], "ζ = 1": [35, 52, 78, 87, 108, 110, 115, 118, 128, 136, 157, 203, 204, 218, 222, 249, 251, 325, 393, 401, 438, 448, 514, 657]}, "(0, 0, ζ)": {"ζ = 0": [0, 0, 0, 83, 85, 102, 114, 114, 116, 160, 178, 191, 202, 216, 234, 278, 285, 348, 368, 395, 401, 406, 582, 645], "ζ = 1/8*": [15, 18, 35, 83, 88, 99, 113, 113, 119, 157, 181, 193, 203, 216, 233, 274, 288, 345, 370, 396, 401, 405, 584, 643], "ζ = 1/4*": [32, 36, 65, 81, 92, 95, 110, 112, 124, 149, 190, 199, 204, 214, 230, 264, 294, 337, 377, 396, 401, 403, 592, 637], "ζ = 3/8*": [49, 52, 76, 80, 89, 101, 108, 110, 127, 139, 205, 207, 207, 212, 226, 249, 304, 327, 385, 398, 398, 400, 604, 628], "ζ = 1/2": [66, 66, 66, 66, 102, 102, 108, 108, 130, 130, 210, 210, 212, 212, 232, 232, 315, 315, 392, 392, 399, 399, 616, 616]}}, "density_of_states": {"bin_width_cm-1": 40, "percent_of_modes": [1, 9, 14, 13, 10, 15, 7, 5, 5, 4, 3, 5, 2, 2, 2, 3, 1]}, "mean_frequency_cm-1": 245, "mean_frequency_by_element_cm-1": {"Ba": 106, "Zn": 191, "O": 342}, "debye_temperature_of_the_mean_frequency_K": 470, "widest_gap_cm-1": 0, "zero_point_energy_meV_per_atom": 45.6, "vibrational_free_energy_meV_per_atom": {"50 K": 45, "100 K": 42, "200 K": 28, "298 K": 3, "600 K": -111, "1000 K": -320}, "vibrational_entropy_J_per_K_mol_atoms": {"50 K": 2.6, "100 K": 8.6, "200 K": 19.4, "298 K": 27.6, "600 K": 43.7, "1000 K": 56.1}, "isochoric_heat_capacity_J_per_K_mol_atoms": {"50 K": 5.4, "100 K": 12.2, "200 K": 19.0, "298 K": 21.7, "600 K": 24.0, "1000 K": 24.6}, "isochoric_specific_heat_at_298_K_J_per_g_K": 0.369, "mean_on_site_force_constant_N_per_m": {"Ba": 109, "Zn": 171, "O": 131}, "rms_displacement_along_one_axis_at_298_K_Å": {"Ba": 0.086, "Zn": 0.078, "O": 0.096}, "rms_displacement_along_one_axis_at_0_K_Å": {"Ba": 0.037, "Zn": 0.041, "O": 0.062}, "rms_displacement_by_axis_at_298_K_Å": {"Ba": {"a": 0.074, "b": 0.083, "c": 0.1}, "Zn": {"a": 0.083, "b": 0.075, "c": 0.077}, "O": {"a": 0.09, "b": 0.091, "c": 0.107}}}, "ground_state": {"method": "r²SCAN", "program": "dft", "energy_above_hull_meV_per_atom": 6, "magnetic_order": "none"}, "notes_on_the_results": {"notes": ["The zone's boundary is listed only where a wave doubles the cell. The softest mode there has 71% of its kinetic energy on Ba and 20% on Zn, and moves the atoms mostly along c.", "The spectrum has no gap wider than 6 cm⁻¹.", "The remaining notes are on the crystal's structure and ground state.", "The crystal lies 6 meV per atom above another structure of this formula, a measured one (COD 1540010) in space group P3_121."]}, "run_times": {"this_property": ["r²SCAN single point, 39 runs: from 15 s (8 atoms, 128 k-points) to 35 s (16 atoms, 64 k-points) on 4 vCPUs (AMD EPYC), summing to 17 min.", "r²SCAN single point, 39 runs: from 14 s (32 atoms, 32 k-points) to 49 s (64 atoms, 16 k-points) on 16 vCPUs (AMD EPYC), summing to 20 min.", "r²SCAN DFPT permittivity and Born charges with their ground state (8 atoms, 144 k-points, further k-points of its own for the field's response): 13 s on 16 vCPUs (AMD EPYC).", "phonopy, phonon spectrum and thermal properties from given force constants (8 atoms): 3 s on 4 vCPUs (AMD EPYC).", "phonopy, phonon density of states from given force constants (8 atoms): 3 s on 4 vCPUs (AMD EPYC).", "phonopy, phonon dispersion from given force constants (8 atoms): 2 s on 4 vCPUs (AMD EPYC).", "Together these used 6.5 vCPU-hours."]}}